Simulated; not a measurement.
{"film": "amorphous In–Ga–Zn oxide (In:Ga:Zn = 2:1:1)", "defect": "one H in an oxygen vacancy", "series": "Single H atoms in oxygen vacancies in amorphous In–Ga–Zn oxide (In:Ga:Zn = 2:1:1), from site to site", "method": "Plane-wave PAW DFT in our DFT code, at the one k-point (¼, ¼, ¼) and at the film's own fixed lattice. r²SCAN found the structures, with the middle of a smooth cutoff at 330 eV in the searches and then at 540 eV. HSE06, DD-PBE0 and HISS are single points at those structures, at 510 eV. DD-PBE0 has 1/ε∞ = 0.267 of exact exchange, by the film's calculated ε∞, and HISS is a double range-separated hybrid. An even number of electrons was relaxed without spin, and then tested for a lower magnetic state in r²SCAN, but in the hybrids only at saddles with a narrow gap. \"HSE06, relaxed\" is no single point, but has each structure converged again in HSE06. At each charge DFT relaxed starting structures about the site, and for a full shell that stayed there a learned potential proposed more. The lowest form at the site was taken, which needn't be the lowest in the cell. Where hops were searched, it then settled, step by step, into any lower minimum that it reaches with its electrons kept, either over less than 0.2 eV or, if that minimum is no hop away, by a way no higher than its lowest hop. Values are for the settled form unless they say otherwise. Only forms with the H on metal were searched, and a hydroxyl beside trapped electrons may lie lower. Further electrons count as the defect's if a metal within 4.2 Å of the H has a good share of them, so their trap may be a new bond beside it. Some starts at −1 moved metals or an O by 1 to 3 Å to make room for one, and how fast such a form arises is unknown. The learned potential followed up only the first round of those starts, and only where that gave a new or lower form. A formation energy has the Fermi level at the conduction edge, counts O from ½O₂ and H from ½H₂ at rest, and has Kumagai and Oba's correction for a charge's images. A level (q/q′) is the Fermi level at which those charges tie. Levels are counted from the same method's conduction edge in the perfect cell, with its atoms at rest, so a negative one is in the gap and a positive one in the band. That edge is at Γ, from a 2×2×2 mesh. Electrons that spread over more than a quarter of the atoms are the band's, and give no value. Atoms' shares and charges, lengths and harmonic wavenumbers are r²SCAN's. A free energy adds the ideal gas and three modes for each atom that comes or goes, and no other change in the film's vibrations or edges. To see whether the glass itself had relaxed, each full shell's form was undone, with any missing O put back in the best of up to 25 holes. A form one hop away wasn't, and may include such a gain. It's the end of one of the lowest few hops, and others may end lower. In, Ga and Zn count as bonded to O within 2.65, 2.35 and 2.5 Å, and to H within 2.45, 2.2 and 2.25. A bond to O is broken or made if it passes that by 0.15 Å on both sides. Coordinates are in Å from the O, the vacant site, the H or the middle of two H.", "film's_making": "The film is modelled by 8 cubic, periodic and stoichiometric cells of 171 atoms, with no surface and no hydrogen of their own. A learned potential cooled each from a melt, at 10 K/ps from 1,900 to 700 K, at no pressure. r²SCAN relaxed the cells to zero pressure, though a cube keeps a shear stress of about 1 GPa, and aged them: it put a vacancy (neutral, and +2) or a proton at each O, or a hydride beside each metal atom, relaxed, undid that and relaxed again, and kept any form that was over 0.04 eV lower with no O–O or metal–metal bond. A wider search can still find lower ones. A sputtered or ALD film isn't made so, and its structure may differ.", "known_errors": "At 34 sites r²SCAN's search was repeated with twice the effort and another seed. Of their 60 forms, 49 kept their energy within 0.05 eV. Seven came out lower, by up to 0.4 eV (about 30% of r²SCAN's gap), and four higher, by up to 0.75. Forms in five compositions were relaxed again in cells eight times as large, in r²SCAN at the lower cutoff and with no new search. Some bare vacancies then gave their electrons to the band, and fell by 0.4 to 1.5 eV (30% of r²SCAN's gap or more), so the small cell can hold forms that a film wouldn't. They were all three neutral ones whose filled level lay within 0.3 eV of the conduction edge, three of 13 from there to 0.7, and seven of nine at +1 within 0.6, but none of 13 deeper forms. With electrons kept at the defect, 39 levels moved by 0.05 eV (root mean square; 4% of that gap), and 81 formation energies by 0.06, but 20 others, in which more than five atoms move over 0.5 Å, by 0.18 (15%). At the same structures, 16 r²SCAN levels differed in VASP by 0.04 eV, and 40 formation energies by 0.07 (root mean squares; 3 and 5% of the gap). From each method's conduction edge, 29 levels lay on average 0.57 eV higher in r²SCAN than in the RPA with G₀W₀'s edge, and 0.40 higher in HSE06 (19 and 14% of G₀W₀'s gap). DD-PBE0's and HISS's differed from the RPA's by 2 and 5% of it (root mean squares), though their gaps are 17% wider. Those tests were made before starts that rearrange the film were added at −1. With about twice the starts, that form's energy then stayed within 0.05 eV at 11 of 16 sites, fell at two, by up to 0.7 eV (about half of r²SCAN's gap), and rose at three, by up to 0.5. In cells eight times as large, 20 forms with two electrons trapped beside one H were relaxed again too. Five of the nine whose filled level lay over r²SCAN's conduction edge or within 0.3 eV of it gave them to the band, but none of 11 deeper ones. With their electrons kept, their levels moved by 0.05 eV (root mean square; 3% of r²SCAN's gap). ", "lab_check": "We found no measured thermodynamic level or formation energy of this defect in an amorphous film, so those and their trends with composition are unchecked. In crystalline ZnO, r²SCAN makes H on an O site a shallow donor, as is observed. Five of hydrogen's harmonic wavenumbers in crystalline ZnO and In₂O₃ were 5.3% from measured ones in r²SCAN (root mean square, with the stretches' anharmonicity taken out), which just misses our bar of 5%. This defect's two were 8% low and 5% high. HSE06's gap of amorphous InGaZnO₄ is 21% under measured ones, and DD-PBE0's and HISS's are 8 to 9% over.", "cell": {"atoms": "In36 Ga18 Zn18 O99", "side_Å": 13.19, "film's_density_g/cm³": 6.1}, "site": "cell 5, site 77 (In2Zn2), an O that was chosen at random, apart from its cell's others", "that_O_in_the_perfect_film": {"its_metals_(and_how_many_O_each_has)": "Zn at 1.99 Å (5 O), Zn at 2.02 Å (4 O), In at 2.15 Å (6 O), In at 2.17 Å (6 O)", "Bader_charge_e": -1.3, "electron's_potential_energy_over_the_mean_at_O_eV": -0.05, "atoms_within_3.5_Å_xyz": "O 0.00 0.00 0.00; Zn 1.38 -1.14 0.86; Zn 0.48 0.66 -1.85; In -0.11 1.40 1.63; In -1.94 -0.66 -0.70; O -1.45 0.72 -2.24; O 1.71 0.24 2.35; O -1.20 2.70 0.27; O 1.55 -2.60 -0.33; O -1.60 0.25 2.67; O 1.46 2.26 -1.63; O 0.20 -2.07 2.51; O 3.26 -0.35 -0.14; O -2.36 -2.28 0.56; O 1.65 -0.47 -2.93; O 1.57 2.88 1.00; O -3.31 0.92 0.05; Zn -1.76 -1.80 2.39"}, "cell's_gap_eV": {"r²SCAN": 1.26, "HSE06": 2.34, "DD-PBE0": 3.2, "HISS": 3.25, "HSE06, relaxed": 2.39}, "calculated_static_permittivity_in_the_correction": 13.8, "charges": [{"charge": "+1", "starting_structures": "28", "hydrogen_is": "H on metal", "hydrogen": [{"nearest_O_Å": 2.813, "its_metals": "Zn at 1.93 Å (4 O), In at 2.12 Å (5 O), In at 2.19 Å (5 O)", "Bader_charge_e": -0.52}], "from_the_chosen_site_Å": 0.22, "film's_change": {"furthest_move": "Zn by 0.48 Å"}, "atoms_within_3.5_Å_xyz": "H 0.00 0.00 0.00; Zn 1.47 -1.05 0.68; In -0.02 1.49 1.51; In -1.89 -0.62 -0.92; Zn 0.57 0.89 -2.49; O 1.76 0.33 2.17; O -1.31 0.77 -2.40; O -1.08 2.72 0.09; O -1.51 0.33 2.50; O 1.54 -2.48 -0.54; O 0.29 -1.97 2.30; O -2.25 -2.20 0.38; Zn -1.68 -1.73 2.22; O 3.26 -0.29 -0.31; O -3.17 0.97 -0.13; O 1.53 2.32 -1.82; O 1.65 2.94 0.82", "H's_wavenumbers_cm⁻¹": [945, 848, 656], "formation_energy_eV": {"r²SCAN": 3.52, "HSE06": 3.55, "DD-PBE0": 3.94, "HISS": 4.2, "HSE06, relaxed": 3.58}, "of_which_the_images'_correction_in_r²SCAN_eV": 0.11, "a_lower_form_one_hop_away": {"hop": "from H on metal to a hydroxyl", "barrier_in_r²SCAN_eV": 1.67, "formation_energy_eV": {"r²SCAN": 3.28, "HSE06": 3.22, "DD-PBE0": 3.62, "HISS": 3.96, "HSE06, relaxed": 3.24}}, "to_add_for_a_free_energy_eV": {"for its O, against 0.2 bar of O₂": {"100 °C": -0.39}, "for its H, against 0.05 bar of H₂": {"100 °C": 0.27, "250 °C": 0.38}, "note": "Those two gases can't be in equilibrium together. In H₂, water sets a far lower potential for O, which wasn't calculated."}}, {"charge": "0", "starting_structures": "12, of which 8 gave electrons to the conduction band and 1 trapped their charge elsewhere in the film", "hydrogen_is": "H on metal", "hydrogen": [{"nearest_O_Å": 2.706, "its_metals": "Zn at 1.77 Å (4 O), Zn at 1.86 Å (3 O), In at 2.22 Å (5 O)", "Bader_charge_e": -0.52}], "trapped_electrons": {"of_the_highest_filled_level": "In with 4 O has 33% (and gains 0.51 e)"}, "from_the_chosen_site_Å": 0.46, "film's_change": {"furthest_move": "O by 2.19 Å", "move_over_0.5_Å": "4 O and 1 Zn", "bonds_broken": "3 In–O and 1 Zn–O", "bonds_made": "4 In–O and 1 Ga–O"}, "trapped_electrons'_Kohn–Sham_level_eV": {"r²SCAN": -0.08, "HSE06": -0.54, "DD-PBE0": -1.3, "HISS": -1.03, "HSE06, relaxed": -0.63}, "formation_energy_eV": {"r²SCAN": 4.9, "HSE06": 4.82, "DD-PBE0": 4.87, "HISS": 5.27, "HSE06, relaxed": 4.82}}, {"charge": "−1", "starting_structures": "117, of which 77 gave electrons to the conduction band, 1 went to another place or bonding and 4 trapped their charge elsewhere in the film", "hydrogen_is": "H on metal", "hydrogen": [{"nearest_O_Å": 2.682, "its_metals": "Zn at 1.78 Å (4 O), In at 2.01 Å (5 O)", "Bader_charge_e": -0.51}], "trapped_electrons": {"of_the_highest_filled_level": "In with 4 O has 18% (and gains 0.64 e), In with 4 O has 16% (and gains 0.46 e)", "closest_of_those_metals": "In–In at 2.87 Å, against 3.82 in the perfect film"}, "from_the_chosen_site_Å": 0.36, "film's_change": {"furthest_move": "O by 1.19 Å", "move_over_0.5_Å": "4 O and 1 In", "bonds_broken": "2 In–O", "bonds_made": "3 In–O"}, "atoms_within_3.5_Å_xyz": "H 0.00 0.00 0.00; Zn 1.20 -1.14 0.66; In -0.32 1.29 1.50; Zn 0.16 0.63 -2.32; O 1.51 0.19 2.21; In -1.78 -1.49 -1.53; O -1.56 2.34 0.09; O -1.76 0.61 -2.30; O 1.33 -2.64 -0.46; O 1.20 2.10 -1.80; O 2.99 -0.43 -0.33; O -1.88 0.21 2.47; O -0.03 -2.10 2.32; O 1.26 2.78 0.84; In 2.82 1.68 -0.32; O -2.46 -2.33 0.28; Zn -1.99 -1.85 2.15", "H's_wavenumbers_cm⁻¹": [1163, 974, 582], "trapped_electrons'_Kohn–Sham_level_eV": {"r²SCAN": -0.47, "HSE06": -1.08, "DD-PBE0": -1.86, "HISS": -1.61, "HSE06, relaxed": -1.16}, "formation_energy_eV": {"r²SCAN": 4.35, "HSE06": 3.94, "DD-PBE0": 3.61, "HISS": 4.0, "HSE06, relaxed": 3.91}, "of_which_the_images'_correction_in_r²SCAN_eV": 0.04, "to_add_for_a_free_energy_eV": {"for its O, against 0.2 bar of O₂": {"100 °C": -0.39}, "for its H, against 0.05 bar of H₂": {"100 °C": 0.28}, "note": "Those two gases can't be in equilibrium together. In H₂, water sets a far lower potential for O, which wasn't calculated."}}], "level_(+1/−1)_from_the_conduction_edge_eV": {"r²SCAN": 0.41, "HSE06": 0.19, "DD-PBE0": -0.17, "HISS": -0.1, "HSE06, relaxed": 0.16}, "that_level_with_the_lower_forms_one_hop_away_eV": {"r²SCAN": 0.54, "HSE06": 0.36, "DD-PBE0": -0.01, "HISS": 0.02, "HSE06, relaxed": 0.33}, "stable_charge_at_the_conduction_edge,_before_any_hop": {"r²SCAN": "+1", "HSE06": "+1", "DD-PBE0": "−1", "HISS": "−1", "HSE06, relaxed": "+1"}, "those_methods_agree_on_it": false, "formation_energy_of_this_site's_vacancy_with_no_H,_before_any_settling_elsewhere,_by_charge_eV": {"+2": {"r²SCAN": 4.24, "HSE06": 4.49, "DD-PBE0": 5.28, "HISS": 5.64, "HSE06, relaxed": 4.52}, "0": {"r²SCAN": 4.13, "HSE06": 3.9, "DD-PBE0": 3.95, "HISS": 4.33, "HSE06, relaxed": 3.89}}, "energy_of_filling_it_from_H₂,_for_each_H,_with_electrons_at_the_conduction_edge_eV": {"from charge 0 to +1": {"r²SCAN": -0.61, "HSE06": -0.35, "DD-PBE0": 0.0, "HISS": -0.13, "HSE06, relaxed": -0.32}, "from charge +2 to +1": {"r²SCAN": -0.71, "HSE06": -0.94, "DD-PBE0": -1.34, "HISS": -1.44, "HSE06, relaxed": -0.94}}, "notes": ["At charge 0, in r²SCAN and HSE06, the highest filled level lies over the conduction edge or within 0.6 eV of it, so in a larger cell the band may take its electrons.", "At charge −1, the film doesn't go back once the defect is undone, but in r²SCAN stays 0.15 eV over where it began.", "In HISS, the other charge is the stable one after that hop."], "note_on_the_runs": "A run of rough relaxations has up to four, with the time of all and the steps of the longest.", "run_times": ["rough r²SCAN relaxations of a search, in our DFT code, 14 runs (171 atoms): 49 to 533 s each on 8 vCPUs (AMD EPYC).", "relaxations with a learned potential, and not DFT, 2 runs (171 atoms): 7 to 8 s each on one shared H100.", "rough r²SCAN relaxations of a search, in our DFT code, 49 runs (171 atoms): 88 to 3,123 s each on 4 vCPUs (AMD EPYC, AMD EPYC 9755, Intel Xeon).", "r²SCAN relaxation and single point, in our DFT code, 6 runs (171 atoms): 189 to 793 s each on 8 vCPUs (AMD EPYC, AMD EPYC 9755, Intel Xeon).", "single points in HSE06, DD-PBE0, HISS, with the search for lower states, in our DFT code, 4 runs (171 atoms): 45 to 157 s each on one H100.", "HSE06 relaxation and single point, in our DFT code, 3 runs (171 atoms): 28 to 61 s each on one H100.", "single points in HSE06, DD-PBE0, HISS, with the search for lower states, in our DFT code (171 atoms): 54 s on one H200.", "HSE06 relaxation and single point, in our DFT code, 2 runs (171 atoms): 23 s each on one H200.", "r²SCAN force constants by finite differences, in our DFT code, 3 runs (171 atoms): 219 to 364 s each on 8 vCPUs (AMD EPYC, AMD EPYC 9755).", "the molecule O₂ in each method, in our DFT code (2 atoms): 291 s on 8 vCPUs (AMD EPYC).", "the molecule H₂ in each method, in our DFT code (2 atoms): 179 s on 8 vCPUs (AMD EPYC).", "single points in r²SCAN, HSE06, DD-PBE0, HISS, with the search for lower states, in our DFT code (171 atoms): 144 s on one H200.", "single points in HSE06, with the search for lower states, in our DFT code (171 atoms): 37 s on one H200."]}